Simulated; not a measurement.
{"formula": "Al2CS", "space_group": "I-42d", "property": "point defect", "of": {"defect": "C on Al's site"}, "method": {"name": "HSE06 supercell at one k-point, with the atoms held where r²SCAN left them after a search in PBEsol, and corrected for its size", "program": "VASP 6.6.1, with our DFT code for the band gap and the permittivities, and pydefect 0.10.1 for the correction", "known_error": "This sort of defect wasn't checked systematically, but donors' levels deeper than 0.1 eV were 0.3 eV from measured ones on average, and anion vacancies' 0.5 eV."}, "notes": ["Charges from +1 to −1 were calculated, in a supercell of 64 atoms whose images lie 10.0 Å apart. There, at one mean-value k-point, away from Γ, VASP relaxed eleven defect structures with PBEsol, and then, with r²SCAN, the best at each charge that the defect held. A relaxation stops, often at its first step in the second functional, once it is predicted to gain under 4 meV more in the first or 8 meV in the second, and that gain is counted. One that runs out of steps may have up to 50 meV left. The size correction (after Kumagai and Oba) uses a static permittivity of 8.9 to 10.4 by axis.", "Only the nearest neighbours are listed, so longer bonds may be left out.", "The remaining notes are on the crystal's structure and ground state.", "The gap in r²SCAN is typically 20 to 30% too narrow, by our tests."], "caution": "Some of these results are doubtful; see the notes after them.", "structure": {"cell": {"a": 5.015, "c": 9.68}, "sites": [["Al", "8d", 0.1762, 0.25, 0.125], ["C", "4a", 0, 0, 0], ["S", "4b", 0, 0, 0.5]], "relaxed_in": "r²SCAN", "starting_structure": "a calculated one from the Open Quantum Materials Database"}, "values": {"host_band_gap_eV": 2.52, "stable_charges": [1, 0], "further_charges_may_be_stable": true, "transition_levels": [{"charges": "+1/0", "above_valence_band_eV": null, "below_conduction_band_eV": null}]}, "ground_state": {"method": "r²SCAN", "program": "our DFT code", "energy_above_hull_meV_per_atom": 0, "magnetic_order": "none"}, "notes_on_the_results": {"notes": ["VASP then ran HSE06 on three of the defect's structures and on the perfect cell, with the atoms held. Those are the states that were stable in r²SCAN or might become so, and the hybrid hasn't tested any other charge. The valence-band top is the perfect cell's highest level, moved by r²SCAN's step from its k-point to the true top, and the gap of 2.5 eV is HSE06's by our DFT code.", "As the Fermi level rises through the gap, the defect's charge goes from +1 to 0. (+1/0) isn't settled: at a charge of 0, the study in r²SCAN, with self-interaction taken out, traps its electron, and the hybrid binds it less than that study does, and by under 0.6 eV if at all, on a structure from that study. It isn't known whether the defect can turn negative.", "Counting from the valence-band top, the study from r²SCAN's energies, in the same gap, has (+1/0) at 2.04 eV. That study's energy at a charge of 0 isn't plain r²SCAN's, whose self-interaction tends to spread a carrier. The trapped electron's energy is taken from its orbital, as calculated in the same structure without that carrier. Not all of that study's levels are settled.", "At a charge of +1, it has 2 C at 1.35 Å, where Al had 2 C at 1.95 Å and 2 S at 2.38 Å (of which 2 S are now 3.05 Å away), and lies 0.8 Å off the site.", "With self-interaction taken out, the study in r²SCAN traps an electron 0.48 eV from the conduction-band bottom, at a charge of 0. Methods can differ by half an eV or more on such a carrier, even on one structure.", "These further numbers aren't settled. A state at a charge of 0 isn't counted, since a carrier is bound less than in r²SCAN with its self-interaction taken out. If it is counted, then by HSE06's own states, at +1 and 0, (+1/0) lies 0.24 eV below the conduction-band bottom.", "No starting structure put a second electron into the first one's distortion, so a state with two may lie lower than any here, which would deepen its level or add one.", "HSE06 often makes so wide a gap too narrow, by a few tenths of an eV or, in the widest, by over 2 eV, so levels may lie further from one edge or both than is given, and one just inside the true gap may be missed."]}, "run_times": {"this_property": ["Our DFT code, r²SCAN single point (8 atoms, 75 k-points): 3 s on 4 vCPUs (AMD EPYC 9R45).", "Our DFT code, HSE06 single point with band energies (8 atoms, 75 k-points, bands at 2 k-points): 16 s on 16 vCPUs (Intel Xeon).", "Our DFT code, r²SCAN single point with band energies (8 atoms, 147 k-points, bands at 4 k-points): 3 s on 4 vCPUs (AMD EPYC 9R45).", "Our DFT code, r²SCAN DFPT Γ-point phonons, permittivity and Born charges with their ground state (8 atoms, 128 k-points, further k-points of its own for the field's response): 12 s on 16 vCPUs (Intel Xeon).", "pydefect, finite-size charge corrections, 17 runs: 2 to 3 s each on 4 vCPUs, summing to 40 s.", "Its runs, timed or not, include those on the perfect crystal, and the semilocal search for the defect's structures."]}}